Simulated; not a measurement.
{"material": "amorphous In₂Ti₂O₇ on Ge₇Sn", "family": "amorphous insulators on silicon, germanium and other cubic channels", "design": {"channel": "Ge7Sn", "host": "In", "guest": "Ti", "share": 0.5, "nitrogen": 0}, "what": "one cell of amorphous In₂Ti₂O₇", "formula": "In20Ti20O70", "method": "Quenched from the melt with the learned potential PET-MAD, which also gave the vibrations, and relaxed with its cell in r²SCAN (our DFT code). The gap with vibrations is from one snapshot, so its difference from the gap at rest is noisy. A gap is at Γ. It passes over one filled level for every 20 anions, and up to as many empty ones that are spread over fewer than ten atoms. The optical permittivity is from r²SCAN in VASP.", "check_against_measurements": {"summary": "This method failed its check, against internal photoemission from one group on 12 channels and photoemission from seven groups on silicon. Between channels, a change in the insulator's conduction edge over the channel's valence edge was 0.68 eV off (root mean square), where 0.5 was allowed and predicting no change gives 0.70. A change of insulator was 0.69 eV off for electrons, against 0.64, and 0.87 for holes, against 0.92. Without silica, both were about twice as far off as predicting no change. Against internal photoemission, the conduction edges of insulators other than silica lay 0.5 eV too low on silicon, on average, and 0.5 eV too high on germanium. Barriers for holes were 0.7 eV too high on average, and Al₂O₃'s and HfO₂'s on silicon 0.9 to 2.3 eV too high. Nine of the alloy channels weren't compared, SiGe among them. The channel's gap, which the barrier for electrons subtracts, is unchecked, as are the density, the permittivity and the bonds.", "properties": {}}, "caveats": ["By our own rule, a cell is partly crystallised if its cations' strongest Bragg peak is over half a perfect crystal's. Glassy ones have 0.15 to 0.4 of it, and some lie between.", "The hybrid's gaps of these glasses can miss those of real films by about 2 eV either way. Silica's is 9.9 eV against a measured 8.9 (Afanas'ev and Stesmans, 2000)."], "quench_ps": 14.7, "partly_crystallised": false, "density_g_cm3": 4.874, "optical_permittivity_zz": 4.286, "gap_ev": {"r2scan": 3.033, "hse06": 4.072, "dielectric_dependent_pbe0": 4.663, "dielectric_dependent_pbe0_with_vibrations": 4.475}, "cations": {"In": {"anions_around": 5.45, "median_bond_angstrom": 2.155}, "Ti": {"anions_around": 5.3, "median_bond_angstrom": 1.906}}, "largest_force_left_ev_angstrom": 0.037, "structure_from_learned_potential": {"lattice_angstrom": [[11.437, 0.0, 0.0], [0.0, 11.437, 0.0], [0.0, 0.0, 11.437]], "sites_fractional": [["O", 0.4851, 0.2633, 0.1195], ["Ti", 0.7826, 0.1207, 0.4245], ["O", 0.4885, 0.9499, 0.6652], ["O", 0.6026, 0.6396, 0.3206], ["O", 0.0806, 0.4226, 0.9285], ["Ti", 0.9886, 0.9922, 0.5789], ["Ti", 0.5507, 0.6663, 0.9988], ["Ti", 0.4477, 0.4099, 0.07], ["Ti", 0.4431, 0.4081, 0.4813], ["O", 0.3226, 0.0217, 0.1019], ["In", 0.9291, 0.516, 0.505], ["O", 0.7781, 0.6227, 0.5074], ["O", 0.2457, 0.592, 0.9691], ["O", 0.8615, 0.5072, 0.0316], ["O", 0.8848, 0.0621, 0.3241], ["O", 0.7011, 0.878, 0.2657], ["In", 0.9233, 0.9804, 0.86], ["O", 0.6957, 0.6986, 0.0928], ["O", 0.214, 0.8047, 0.1397], ["O", 0.8976, 0.1114, 0.9896], ["In", 0.8799, 0.2542, 0.679], ["In", 0.3846, 0.2045, 0.2649], ["In", 0.8638, 0.8306, 0.3217], ["O", 0.3746, 0.4671, 0.2021], ["O", 0.893, 0.6487, 0.7691], ["O", 0.3043, 0.5313, 0.7609], ["O", 0.0498, 0.1137, 0.498], ["In", 0.4183, 0.6462, 0.287], ["O", 0.0701, 0.925, 0.9635], ["O", 0.0473, 0.6879, 0.0562], ["Ti", 0.1672, 0.166, 0.7844], ["In", 0.3003, 0.9492, 0.6931], ["O", 0.4568, 0.658, 0.867], ["O", 0.7794, 0.2791, 0.4726], ["O", 0.9932, 0.2866, 0.1434], ["Ti", 0.6169, 0.1614, 0.1536], ["O", 0.4139, 0.6717, 0.1023], ["In", 0.9337, 0.4663, 0.1975], ["O", 0.0512, 0.659, 0.5218], ["O", 0.8358, 0.0935, 0.5906], ["In", 0.7193, 0.8804, 0.0795], ["O", 0.2554, 0.1222, 0.6513], ["O", 0.2588, 0.043, 0.8523], ["O", 0.2255, 0.6272, 0.2971], ["Ti", 0.1289, 0.7253, 0.3927], ["In", 0.7093, 0.4362, 0.955], ["In", 0.4856, 0.4991, 0.7577], ["In", 0.9885, 0.5809, 0.9133], ["O", 0.143, 0.1799, 0.9759], ["O", 0.7023, 0.2723, 0.0489], ["O", 0.5112, 0.3011, 0.3664], ["Ti", 0.7594, 0.1696, 0.9349], ["O", 0.0114, 0.1278, 0.7532], ["In", 0.0273, 0.7542, 0.6769], ["Ti", 0.6249, 0.6163, 0.4914], ["O", 0.3448, 0.7688, 0.6842], ["O", 0.6738, 0.0568, 0.049], ["O", 0.2037, 0.3131, 0.765], ["O", 0.8495, 0.6425, 0.2653], ["O", 0.7856, 0.2997, 0.8344], ["O", 0.528, 0.4107, 0.909], ["O", 0.8991, 0.905, 0.1392], ["O", 0.1214, 0.9144, 0.6477], ["Ti", 0.1979, 0.0294, 0.0023], ["In", 0.2499, 0.9434, 0.2788], ["O", 0.5172, 0.0686, 0.2404], ["O", 0.1088, 0.0077, 0.167], ["O", 0.9017, 0.8905, 0.7073], ["O", 0.9572, 0.4035, 0.6358], ["O", 0.1227, 0.4859, 0.1429], ["Ti", 0.1998, 0.6366, 0.1084], ["O", 0.664, 0.8166, 0.7122], ["In", 0.2093, 0.1862, 0.4921], ["Ti", 0.7632, 0.7339, 0.8114], ["O", 0.8129, 0.8364, 0.9223], ["O", 0.2981, 0.8296, 0.9152], ["Ti", 0.5079, 0.7842, 0.6472], ["O", 0.4587, 0.3746, 0.6285], ["O", 0.223, 0.2749, 0.2002], ["O", 0.5577, 0.8324, 0.9981], ["O", 0.0383, 0.7883, 0.2788], ["Ti", 0.1356, 0.32, 0.0721], ["O", 0.7051, 0.1943, 0.2862], ["O", 0.5859, 0.5143, 0.0935], ["In", 0.9542, 0.106, 0.1651], ["O", 0.6186, 0.4535, 0.4758], ["Ti", 0.675, 0.3432, 0.3683], ["O", 0.1232, 0.6765, 0.8077], ["O", 0.3021, 0.3704, 0.99], ["O", 0.7377, 0.0662, 0.8126], ["O", 0.2192, 0.8411, 0.4283], ["O", 0.7511, 0.4328, 0.2597], ["Ti", 0.0461, 0.8439, 0.1081], ["In", 0.6793, 0.9928, 0.658], ["Ti", 0.2891, 0.699, 0.832], ["In", 0.396, 0.8573, 0.072], ["O", 0.6796, 0.6159, 0.8798], ["In", 0.2031, 0.4383, 0.3068], ["O", 0.304, 0.087, 0.3742], ["O", 0.2845, 0.3413, 0.4378], ["O", 0.4185, 0.5609, 0.4494], ["O", 0.5482, 0.7841, 0.4933], ["O", 0.6572, 0.0243, 0.4745], ["Ti", 0.2288, 0.4378, 0.8642], ["In", 0.5541, 0.923, 0.3579], ["O", 0.4152, 0.8418, 0.2699], ["O", 0.0215, 0.4583, 0.3577], ["Ti", 0.7082, 0.5955, 0.21], ["O", 0.5616, 0.6222, 0.6454], ["O", 0.9351, 0.885, 0.4793]]}, "structure_after_r2scan": {"lattice_angstrom": [[11.416, -0.092, -0.062], [-0.092, 11.503, 0.197], [-0.062, 0.197, 11.352]], "sites_fractional": [["O", 0.4857, 0.2685, 0.1261], ["Ti", 0.7811, 0.117, 0.428], ["O", 0.486, 0.9431, 0.6711], ["O", 0.6035, 0.6384, 0.3192], ["O", 0.0768, 0.4234, 0.9265], ["Ti", 0.9899, 0.9912, 0.5831], ["Ti", 0.5503, 0.6695, 0.9954], ["Ti", 0.4469, 0.4133, 0.0709], ["Ti", 0.4464, 0.4054, 0.4841], ["O", 0.3241, 0.0198, 0.1008], ["In", 0.9301, 0.517, 0.5039], ["O", 0.7826, 0.6284, 0.5032], ["O", 0.2436, 0.5957, 0.9644], ["O", 0.861, 0.5081, 0.0317], ["O", 0.879, 0.0526, 0.3288], ["O", 0.7029, 0.8731, 0.2676], ["In", 0.9214, 0.9853, 0.862], ["O", 0.6923, 0.7022, 0.0927], ["O", 0.2145, 0.8043, 0.13], ["O", 0.896, 0.1131, 0.9924], ["In", 0.8752, 0.2519, 0.6764], ["In", 0.3849, 0.2097, 0.2733], ["In", 0.8668, 0.8284, 0.3273], ["O", 0.3761, 0.467, 0.204], ["O", 0.8914, 0.653, 0.7675], ["O", 0.3035, 0.5312, 0.7556], ["O", 0.0448, 0.1186, 0.5], ["In", 0.4195, 0.6474, 0.2831], ["O", 0.0715, 0.932, 0.9656], ["O", 0.045, 0.6901, 0.0517], ["Ti", 0.168, 0.1674, 0.7826], ["In", 0.3025, 0.9447, 0.7169], ["O", 0.4569, 0.6564, 0.8605], ["O", 0.7785, 0.2748, 0.4834], ["O", 0.9892, 0.2852, 0.1486], ["Ti", 0.6176, 0.1658, 0.1575], ["O", 0.4126, 0.6739, 0.0957], ["In", 0.9331, 0.4643, 0.1995], ["O", 0.0549, 0.6557, 0.5214], ["O", 0.8345, 0.0878, 0.5936], ["In", 0.7177, 0.8831, 0.0799], ["O", 0.2602, 0.1201, 0.6576], ["O", 0.2571, 0.0529, 0.8647], ["O", 0.2269, 0.6252, 0.2926], ["Ti", 0.1349, 0.7194, 0.391], ["In", 0.7092, 0.4374, 0.9527], ["In", 0.4847, 0.4973, 0.7568], ["In", 0.9881, 0.5812, 0.9107], ["O", 0.136, 0.1896, 0.9775], ["O", 0.7017, 0.2741, 0.0482], ["O", 0.5158, 0.2978, 0.3755], ["Ti", 0.7575, 0.1708, 0.937], ["O", 0.0112, 0.1279, 0.7529], ["In", 0.0234, 0.7574, 0.6681], ["Ti", 0.6286, 0.6169, 0.4902], ["O", 0.3431, 0.7612, 0.6692], ["O", 0.6721, 0.0599, 0.0565], ["O", 0.2028, 0.3162, 0.7615], ["O", 0.8514, 0.6412, 0.2643], ["O", 0.7829, 0.301, 0.8331], ["O", 0.5277, 0.4102, 0.9107], ["O", 0.8999, 0.9053, 0.1401], ["O", 0.1253, 0.9174, 0.6506], ["Ti", 0.1903, 0.043, 0.0128], ["In", 0.2602, 0.9402, 0.2754], ["O", 0.5161, 0.0737, 0.2467], ["O", 0.1091, 0.0068, 0.1722], ["O", 0.9041, 0.892, 0.7125], ["O", 0.9517, 0.4053, 0.6401], ["O", 0.1214, 0.4863, 0.1411], ["Ti", 0.1982, 0.6379, 0.1028], ["O", 0.6652, 0.8156, 0.7071], ["In", 0.2111, 0.176, 0.493], ["Ti", 0.7656, 0.7393, 0.8115], ["O", 0.8116, 0.8399, 0.9243], ["O", 0.3077, 0.8337, 0.8855], ["Ti", 0.5053, 0.7792, 0.6431], ["O", 0.4579, 0.3709, 0.6337], ["O", 0.2219, 0.2756, 0.2015], ["O", 0.5567, 0.8353, 0.9901], ["O", 0.0408, 0.7868, 0.2787], ["Ti", 0.1296, 0.3224, 0.0751], ["O", 0.709, 0.1987, 0.2899], ["O", 0.5858, 0.5166, 0.0923], ["In", 0.9518, 0.1021, 0.1707], ["O", 0.6215, 0.4546, 0.4795], ["Ti", 0.677, 0.3426, 0.3762], ["O", 0.1231, 0.673, 0.7978], ["O", 0.301, 0.3741, 0.989], ["O", 0.7361, 0.0683, 0.8154], ["O", 0.2262, 0.8341, 0.4251], ["O", 0.7528, 0.4333, 0.2643], ["Ti", 0.0444, 0.8425, 0.108], ["In", 0.6718, 0.9945, 0.6636], ["Ti", 0.2883, 0.6923, 0.8164], ["In", 0.3908, 0.8588, 0.0546], ["O", 0.6803, 0.6197, 0.8803], ["In", 0.2053, 0.4368, 0.3077], ["O", 0.3028, 0.0824, 0.3749], ["O", 0.2912, 0.3312, 0.4336], ["O", 0.4164, 0.5554, 0.4471], ["O", 0.5474, 0.7826, 0.4891], ["O", 0.6542, 0.0233, 0.4752], ["Ti", 0.2245, 0.4365, 0.8607], ["In", 0.5559, 0.9216, 0.354], ["O", 0.4193, 0.8396, 0.2612], ["O", 0.0241, 0.4568, 0.3602], ["Ti", 0.7091, 0.5955, 0.2099], ["O", 0.5641, 0.6205, 0.6434], ["O", 0.9423, 0.8776, 0.487]]}, "run_times": ["r²SCAN and HSE06 on the channel's crystal in our DFT code (8 atoms): 55 s on 16 vCPUs (Intel Xeon).", "melt, quench and vibrations of the glass with PET-MAD, 6 runs (110 atoms): 2,303 to 4,123 s each on 4 vCPUs (AMD EPYC).", "r²SCAN relaxation of the glass in our DFT code, 6 runs (110 atoms): 194 to 642 s each on 16 vCPUs (AMD EPYC).", "levels of the glass in our DFT code, once with HSE06 and twice with dielectric-dependent PBE0, 6 runs (110 atoms): 297 to 494 s each on 16 vCPUs (AMD EPYC).", "melt and quench of the insulator on the channel with PET-MAD, 10 runs (247 atoms): 1,132 to 3,773 s each on 16 vCPUs (AMD EPYC).", "r²SCAN relaxation of the stack in our DFT code, 10 runs (247 atoms): 368 to 1,317 s each on 16 vCPUs (AMD EPYC, Intel Xeon)."]}